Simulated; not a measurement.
{"formula": "Ba6Sc2Al4O15", "space_group": "P2/c", "property": "point defect", "of": {"defect": "N on O's site", "site": ["O", "2e", 0, 0.7205, 0.25]}, "method": {"name": "HSE06 supercell at one k-point, with the atoms held where r²SCAN left them after a search in PBEsol, and corrected for its size", "program": "VASP 6.6.1, with our DFT code for the band gap and the permittivities, and pydefect 0.10.1 for the correction"}, "notes": ["Each charge's spin was chosen at a k-point that splits degenerate levels, and in PBEsol unless another came close there, so a higher one may be the true one. Only the nearest neighbours are listed, so longer bonds may be left out.", "The remaining notes are on the crystal's structure and ground state.", "The gap in r²SCAN is typically 20 to 30% too narrow, by our tests."], "caution": "Some of these results are doubtful; see the notes after them.", "structure": {"cell": {"a": 7.756, "b": 5.769, "c": 18.067, "beta": 92.02}, "sites": [["Ba", "2e", 0, 0.2347, 0.25], ["Ba", "2f", 0.5, 0.1926, 0.25], ["Ba", "4g", 0.0276, 0.2475, 0.5884], ["Ba", "4g", 0.4987, 0.2533, 0.5806], ["Sc", "4g", 0.2515, 0.2496, 0.4114], ["Al", "4g", 0.2226, 0.2581, 0.7715], ["Al", "4g", 0.2492, 0.2485, 0.0535], ["O", "2e", 0, 0.7205, 0.25], ["O", "4g", 0.0563, 0.2597, 0.1037], ["O", "4g", 0.2366, 0.0038, 0.4965], ["O", "4g", 0.238, 0.4933, 0.9923], ["O", "4g", 0.2444, 0.023, 0.8347], ["O", "4g", 0.2658, 0.4843, 0.3213], ["O", "4g", 0.3174, 0.1839, 0.6902], ["O", "4g", 0.4674, 0.251, 0.0889]], "relaxed_in": "r²SCAN", "starting_structure": "a guess, made by putting other elements into another crystal's structure, and relaxing or resizing it with learned potentials"}, "values": {"host_band_gap_eV": 5.37, "stable_charges": [3, 2, 1, 0, -1], "transition_levels": [{"charges": "+3/+2", "above_valence_band_eV": 0.87, "below_conduction_band_eV": 4.5}, {"charges": "+2/+1", "above_valence_band_eV": 1.96, "below_conduction_band_eV": 3.41}, {"charges": "+1/0", "above_valence_band_eV": 2.01, "below_conduction_band_eV": 3.36}, {"charges": "0/-1", "above_valence_band_eV": 2.19, "below_conduction_band_eV": 3.19}]}, "ground_state": {"method": "r²SCAN", "program": "our DFT code", "energy_above_hull_meV_per_atom": 0, "magnetic_order": "none"}, "notes_on_the_results": {"notes": ["Charges from +3 to −1 were calculated, in a supercell of 108 atoms whose images lie 9.7 Å apart. There, at one mean-value k-point, away from Γ, VASP relaxed 20 defect structures with PBEsol, and then, with r²SCAN, the best at each charge that the defect held. A relaxation stops, often at its first step in the second functional, once it is predicted to gain under 4 meV more in the first or 8 meV in the second, and that gain is counted. One that runs out of steps may have up to 50 meV left. The size correction (after Kumagai and Oba) uses a static permittivity of 15 to 23 by axis. Of three sites it is on the one that is lowest at a charge of −1, by 0.07 and 0.48 eV in PBEsol. Its other charges were started only there, and on another site its levels may differ. Of the eight sites that O has, only three were calculated.", "VASP then ran HSE06 on five of the defect's structures and on the perfect cell, with the atoms held. Those are the states that were stable in r²SCAN or might become so, and the hybrid hasn't tested any other charge. The valence-band top is the perfect cell's highest level, moved by r²SCAN's step from its k-point to the true top, and the gap of 5.4 eV is HSE06's by our DFT code.", "As the Fermi level rises through the gap, the defect's charge goes from +3 to +2, then +1, then 0, then −1. (+3/+2) lies 0.87 eV above the valence-band top and 4.50 eV below the conduction-band bottom. (+2/+1) lies 1.96 eV above the valence-band top and 3.41 eV below the conduction-band bottom. (+1/0) lies 2.01 eV above the valence-band top and 3.36 eV below the conduction-band bottom. (0/−1) lies 2.19 eV above the valence-band top and 3.19 eV below the conduction-band bottom.", "Counting from the valence-band top, the study from r²SCAN's energies, in the same gap, has (+3/+2) at 0.92 eV; (+2/0) at 1.88 eV; (0/−1) at 2.26 eV.", "At a charge of −1, it has 2 Al at 1.78 Å, where O had 2 Al at 1.76 Å. At a charge of 0, with one unpaired electron and 73% of the atoms' spin on one N, it has 2 Al at 1.83 Å, where O had 2 Al at 1.76 Å. At a charge of +1, it has 1 O at 1.57 Å and 1 Al at 1.89 Å, where O had 2 Al at 1.76 Å (of which 1 Al is now 2.03 Å away), and lies 0.5 Å off the site, and one O atom has moved 1.4 Å towards the defect's site. At a charge of +2, with one unpaired electron and 67% of the atoms' spin on one N, it has 1 O at 1.40 Å and 1 Al at 1.94 Å, where O had 2 Al at 1.76 Å (of which 1 Al is now 2.24 Å away), and lies 0.4 Å off the site, and 2 O atoms have moved 1.0 to 1.3 Å towards the defect's site. At a charge of +3, with two unpaired electrons and 64% of the atoms' spin on one N, it has 1 O at 1.29 Å, where O had 2 Al at 1.76 Å (of which 2 Al are now 2.04 to 2.42 Å away), and lies 0.5 Å off the site, and 2 O atoms have moved 1.1 to 1.3 Å towards the defect's site.", "At a charge of +3, HSE06 leaves a force of 1.2 eV/Å, net of any in the perfect cell, on an atom, so that state might gain up to some tenths of an eV by relaxing.", "The charges +1 and 0 are stable by 0.09 eV at most, which is within this method's error, so they may not all be stable. In the study in r²SCAN, the last hole at a charge of +3 is bound hardly more deeply, if at all, than one that traps itself in the perfect crystal, which gains 0.86 eV with its self-interaction avoided. So it may belong or pass to the host, and that charge may not be stable. HSE06 often makes so wide a gap too narrow, by a few tenths of an eV or, in the widest, by over 2 eV, so levels may lie further from one edge or both than is given, and one just inside the true gap may be missed."], "on_the_method": {"known_error": "Only two deep acceptors' levels were checked, which were 0.06 and 0.13 eV deeper than measured."}}, "run_times": {"this_property": ["Our DFT code, r²SCAN single point (54 atoms, 12 k-points): 7 s on 16 vCPUs (AMD EPYC).", "Our DFT code, HSE06 single point with band energies (54 atoms, 8 k-points, bands at 1 k-point): 4.2 min on 32 vCPUs (Intel Xeon).", "Our DFT code, r²SCAN single point with band energies (54 atoms, 30 k-points, bands at 4 k-points): 17 s on 16 vCPUs (Intel Xeon).", "Our DFT code, r²SCAN DFPT Γ-point phonons, permittivity and Born charges with their ground state (54 atoms, 12 k-points, further k-points of its own for the field's response): 2.6 min on 16 vCPUs (AMD EPYC).", "pydefect, finite-size charge corrections, 25 runs: 2 to 4 s each on 4 vCPUs, summing to 75 s.", "Its runs, timed or not, include those on the perfect crystal, and the semilocal search for the defect's structures."]}}